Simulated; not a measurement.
{"subject": "A step of wet etching: the Si–H bond of Si(CH₃)₃–H, attacked in water by H₂O₂, as an oxidant, with 3 further water molecules", "context": "The cluster is a free molecule that stands for one site of hydrogen-rich SiC or SiCO, with no lattice to hold it. The etchant is met in peroxide baths. Clusters and etchants are crossed systematically, so this needn't be a workable etch, and one step's rate isn't a film's etch rate.", "cluster_smiles": "C[Si:1](C)(C)[H:2]", "etchant_smiles": "[OH:3][OH:4]", "numbered_atoms": "1 is the centre, 2 leaves it, and 3 or an atom like it attacks, and parts from 4. Protons on N, O, S and halogens are free to move, so the names are of the starting forms.", "total_charge": 0, "method": {"search": "A learned potential (OrbMol-v2), with a correction for the solvent that we fitted to DFT, searched at random for the complexes, intermediates and saddles, with protons passing directly or by way of the other molecules. It kept only paths on which the named etchant breaks the named bond, though a water may bind the centre too, and which leave the cluster's other bonds whole. So an attack by another of the molecules, on another bond or on a capping group may be faster. Most of that search ran on a quicker network that we taught to copy the potential, which then refined the lowest. All structures are closed shells, so no path by way of radicals, or of the solid's own electrons and holes, was searched.", "structures_and_vibrations": "B3LYP-D4 in PySCF, in a C-PCM continuum of water with SMD's radii (but at least 2 Å for metals), then converged the lowest candidates, followed each saddle downhill to both its ends by relaxations in short steps, and gave the vibrations, by differences of its forces. Its basis is def2-SVP on H to F, and def2-TZVP on heavier atoms without the main groups' f functions, with diffuse functions on N, chalcogens and halogens. Every structure, vibration and energy here is from DFT or beyond. ", "energies": "Final energies are single points by PySCF, in the def2-TZVPD basis with density fitting, in SMD's continuum of water at 25 °C, with SMD18's radii for Br and I and at least 2 Å for each metal. Elements past Kr have def2's scalar-relativistic core potentials, and there is no other relativity, no spin–orbit coupling and no counterpoise correction. The second continuum is C-PCM, with 1.2 times the van der Waals radii (1.32 Å for H, and at least 2.4 Å for metals) and no surface tensions. The values in a vacuum are on the same structures. There most ions with two or more negative charges don't bind their last electrons, which only the basis holds in. CCSD(T) is a composite estimate of its basis limit in a vacuum, with ωB97M-V's solvation energy added: Hartree–Fock in quadruple zeta, MP2's correlation extrapolated from triple and quadruple zeta (both by PySCF), and Psi4's DLPNO-CCSD(T) less its local MP2 in triple zeta, with its normal cut-offs, but for a tight one on pairs and looser ones on triples. The bases are jun-cc-pV(n+d)Z for H, B to F and Al to Cl, cc-pwCVnZ for the d block, and aug-cc-pwCVnZ less its highest diffuse shell for the heavier p block, with core potentials from Cu on. The d block's outer cores and the heavier p block's d shells are correlated, and other cores are frozen. On 14 small reactions of ours, the local approximation was 0.014 eV (0.6% of their mean size) from canonical CCSD(T) on average, and at most 0.04 eV (3%), and bound every complex a little too weakly.", "charges_and_bond_orders": "Charges, Wiberg's bond orders (both in intrinsic atomic orbitals) and frontier levels are ωB97M-V's in SMD. Atoms are numbered by their lines in that point's own structure, and angles are in degrees.", "free_energies": "A free energy adds to each method's energy the zero-point and thermal terms of a rigid rotor and harmonic oscillator, with Grimme's free-rotor entropy for soft modes, at 1 mol/L. Each state is the lowest arrangement that was found for it, with no symmetry number or entropy of conformers, so values are for one bond. Changes of conformer and of hydrogen bonds, the moves of protons away from an intermediate's centre or within the reactants' and products' complexes, and a metal's uptake of water are all taken to be fast.", "barriers_and_rates": "The barrier is the largest rise in free energy along the path, from the separate reactants, their complex, or any intermediate that is reached before that rise's top. B3LYP-D4, with estimated thermal terms, judges which minima off the path are so reached. But where such a minimum seemed deep enough to raise the barrier, and its way in lay within about 30 kJ/mol of that top, ωB97M-V at 25 °C settles it for all methods. Every method's barrier is along the path that is lowest by ωB97M-V, which needn't be its own lowest. Rates are Eyring's, with no tunnelling or recrossing. The continuum is that of pure water at 25 °C at every temperature, which is a rough stand-in for a hot or concentrated bath, and its own entropy is counted in the energy. Bringing molecules together costs a gas's entropy here, so a barrier from the separate reactants probably grows too fast with temperature, by roughly 15 kJ/mol in 100 K, and these rates give no reliable activation energy."}, "known_errors": "These calculations missed their check against measurements, in every method. On 31 measured rates of molecules in water, ωB97M-V's barriers are 13 kJ/mol (17%) off on average, which is over a hundredfold in rate. It orders 49 of 53 clearly different pairs of molecules' rates rightly, but its differences are about as far off as the measured ones are large. Against 19 etch rates of Si, Ge and their compounds, each taken as one site's barrier, it's 27 kJ/mol (30%) off, and orders only 16 of 21 clear pairs rightly, so it doesn't predict selectivities. Its 22 activation energies are 30 kJ/mol (51%) too low on average. No molecule tested an oxidation, fluoride's attack on Si, or any bond of Si or Ge but Si–O, and nothing tested HfO₂, ZrO₂, a low-k film or any III–V compound but AlN. For Si–Si and Si–H bonds, ωB97M-V's barriers are 4 kJ/mol (5%) off on average against five etch rates of silicon, in baths with no oxidant. In our oxidations by peroxides, ωB97M-V is on average 14 kJ/mol (about 12% of the barrier) above CCSD(T) at 100 highest saddles whose O–O is over 1.7 Å, by up to 49, but on average level with it at 292 shorter ones. So a barrier with a long O–O is probably too high, and its choice between two mechanisms with unlike O–O lengths is unreliable. The products' complex is the lowest oxidised form that was found, which may lie further steps beyond the last saddle. In our own tests, three new searches in place of the one, with an earlier and less thorough way of following them up, moved 102 barriers by 4 kJ/mol (6%) on average, 13 of them by over 10, and by at most 26. Converging and vibrating the structures again in a triple-zeta basis on every atom moved 21 smaller cases' barriers by 1.2 kJ/mol (1.4%) on average, and by at most 4. The forces leave out the grid's response. Adding it, on a finer grid, moved 34 structures' free energies by 0.3 kJ/mol on average (0.4% of a typical barrier), and by at most 3.", "separate_reactants": {"about": "The zero of every level is the cluster alone at 1 mol/L, and the etchant together with its waters at 1 mol/L, each in the continuum.", "cluster": {"centre": "Si2", "centre's_charge": 1.24, "centre's_neighbours": [{"atoms": "Si2–H8", "group": "H, which leaves", "length_ang": 1.496, "bond_order": 0.91, "charge": -0.2}, {"atoms": "Si2–C1", "group": "CH₃", "length_ang": 1.874, "bond_order": 0.87, "charge": -0.89, "angle_from_the_leaving_atom": 108}, {"atoms": "Si2–C3", "group": "CH₃", "length_ang": 1.875, "bond_order": 0.87, "charge": -0.89, "angle_from_the_leaving_atom": 108}, {"atoms": "Si2–C4", "group": "CH₃", "length_ang": 1.875, "bond_order": 0.87, "charge": -0.89, "angle_from_the_leaving_atom": 108}], "highest_filled_eV": -10.604, "lowest_empty_eV": 1.305}, "etchant_with_its_waters": {"molecules": "H₂O₂ + 3 H₂O", "highest_filled_eV": -10.452}}, "mechanism": "oxidation in one step", "lowest_path_found": [{"point": "the reactants' complex", "molecules": "SiC₃H₁₀ + H₂O₂ + 3 H₂O", "free_energy_at_25_C_kJ_per_mol": {"ωB97M-V": 27.6, "PBE0-D3(BJ)": 26.3, "r²SCAN-D4": 26.7, "LC-ωPBE-D3(BJ)": 27.3, "CCSD(T)": 29.7, "ωB97M-V in C-PCM": 37.4}, "energy_without_thermal_terms_by_ωB97M-V_kJ_per_mol": -18.2, "centre": "Si2", "centre's_charge": 1.23, "centre's_neighbours": [{"atoms": "Si2–H5", "group": "H, which leaves", "length_ang": 1.497, "bond_order": 0.91, "charge": -0.19}, {"atoms": "Si2–C1", "group": "CH₃", "length_ang": 1.875, "bond_order": 0.86, "charge": -0.89, "angle_from_the_leaving_atom": 109}, {"atoms": "Si2–C3", "group": "CH₃", "length_ang": 1.873, "bond_order": 0.87, "charge": -0.89, "angle_from_the_leaving_atom": 108}, {"atoms": "Si2–C4", "group": "CH₃", "length_ang": 1.875, "bond_order": 0.86, "charge": -0.89, "angle_from_the_leaving_atom": 108}]}, {"point": "saddle 1", "what": "Between the two ends of its descents, Si2–O7 forms, H5–O7 forms, Si2–H5 breaks, O6–O7 breaks, H21 moves from O7 to O8, H23 moves from O8 to O9, H25 moves from O9 to O10 and H27 moves from O10 to O6.", "unstable_mode_per_cm": "831i", "that_mode_mostly_changes": ["H5–O7", "Si2–H5"], "free_energy_at_25_C_kJ_per_mol": {"ωB97M-V": 165.0, "PBE0-D3(BJ)": 130.1, "r²SCAN-D4": 90.3, "LC-ωPBE-D3(BJ)": 186.7, "CCSD(T)": 140.9, "ωB97M-V in C-PCM": 169.1}, "energy_without_thermal_terms_by_ωB97M-V_kJ_per_mol": 125.5, "centre": "Si2", "centre's_charge": 1.32, "centre's_neighbours": [{"atoms": "Si2–H5", "group": "H, which leaves", "length_ang": 1.611, "bond_order": 0.55, "charge": -0.04}, {"atoms": "Si2–C1", "group": "CH₃", "length_ang": 1.862, "bond_order": 0.88, "charge": -0.89, "angle_from_the_leaving_atom": 106}, {"atoms": "Si2–C3", "group": "CH₃", "length_ang": 1.864, "bond_order": 0.88, "charge": -0.89, "angle_from_the_leaving_atom": 104}, {"atoms": "Si2–C4", "group": "CH₃", "length_ang": 1.862, "bond_order": 0.88, "charge": -0.89, "angle_from_the_leaving_atom": 105}, {"atoms": "Si2–O7", "group": "OH(O)", "length_ang": 2.923, "bond_order": 0.1, "charge": -0.47, "hydrogen_bonds_accepted": 0, "angle_from_the_leaving_atom": 9}], "other_changing_bonds": [{"atoms": "H5–O7", "length_ang": 1.353, "bond_order": 0.33}, {"atoms": "O6–O7", "length_ang": 1.807, "bond_order": 0.6}]}, {"point": "the products' complex", "molecules": "SiC₃H₁₀O + 4 H₂O", "free_energy_at_25_C_kJ_per_mol": {"ωB97M-V": -419.5, "PBE0-D3(BJ)": -417.2, "r²SCAN-D4": -419.6, "LC-ωPBE-D3(BJ)": -420.3, "CCSD(T)": -426.0, "ωB97M-V in C-PCM": -420.3}, "energy_without_thermal_terms_by_ωB97M-V_kJ_per_mol": -472.1, "centre": "Si2", "centre's_charge": 1.59, "centre's_neighbours": [{"atoms": "Si2–H5", "group": "H(O), which leaves", "length_ang": 2.897, "bond_order": 0, "charge": 0.38}, {"atoms": "Si2–C1", "group": "CH₃", "length_ang": 1.868, "bond_order": 0.81, "charge": -0.92}, {"atoms": "Si2–C3", "group": "CH₃", "length_ang": 1.863, "bond_order": 0.84, "charge": -0.91}, {"atoms": "Si2–C4", "group": "CH₃", "length_ang": 1.867, "bond_order": 0.83, "charge": -0.91}, {"atoms": "Si2–O7", "group": "OH", "length_ang": 1.682, "bond_order": 0.73, "charge": -0.9, "hydrogen_bonds_accepted": 0}]}], "barrier": {"at_25_C_kJ_per_mol": {"ωB97M-V": 165.0, "PBE0-D3(BJ)": 130.1, "r²SCAN-D4": 90.3, "LC-ωPBE-D3(BJ)": 186.7, "CCSD(T)": 140.9, "ωB97M-V in C-PCM": 169.1}, "range_over_the_methods_kJ_per_mol": 96.4, "that_range_as_percent_of_ωB97M-V's_barrier": 58, "by_ωB97M-V_it_runs": "from the separate reactants to saddle 1", "its_parts_by_ωB97M-V_kJ_per_mol": {"energy_in_a_vacuum": 96.7, "the_continuum": 28.8, "zero_point_energy": -7.4, "thermal_enthalpy": 1.8, "minus_T_times_entropy": 45.2}, "the_same_rise_by_the_structures'_B3LYP-D4_kJ_per_mol": 121.8}, "rates": [{"celsius": 25, "barrier_by_ωB97M-V_kJ_per_mol": 165.0, "log10_of_the_rate_per_second_with_1_mol_per_L_of_etchant": {"ωB97M-V": -16.1, "PBE0-D3(BJ)": -10.0, "r²SCAN-D4": -3.0, "LC-ωPBE-D3(BJ)": -19.9, "CCSD(T)": -11.9, "ωB97M-V in C-PCM": -16.8}, "log10_of_the_dilute_rate_constant_from_the_separate_reactants_by_ωB97M-V_L_per_mol_s": -16.1}, {"celsius": 80, "barrier_by_ωB97M-V_kJ_per_mol": 174.1, "log10_of_the_rate_per_second_with_1_mol_per_L_of_etchant": {"ωB97M-V": -12.9, "PBE0-D3(BJ)": -7.7, "r²SCAN-D4": -1.8, "LC-ωPBE-D3(BJ)": -16.1, "CCSD(T)": -9.3, "ωB97M-V in C-PCM": -13.5}}], "net_reaction": {"about": "That bond's reaction with the neutral reagent, between separate molecules in the continuum with no explicit water, each at 1 mol/L but for water, which is pure. The path's own products may differ from these, as by taking up water. Against eight measured equilibria, ωB97M-V's net reactions are 28 kJ/mol (109%) too favourable for the four in which HF replaces a borate's OH, and 6 (47%) off on average for the rest.", "smiles": "C[SiH](C)C + OO >> C[Si](C)(C)O + O", "free_energy_at_25_C_kJ_per_mol": {"ωB97M-V": -435.9, "PBE0-D3(BJ)": -428.4, "r²SCAN-D4": -431.8, "LC-ωPBE-D3(BJ)": -436.2, "CCSD(T)": -446.6, "ωB97M-V in C-PCM": -432.6}, "energy_without_thermal_terms_by_ωB97M-V_kJ_per_mol": -452.0}, "starts_in_the_search": 8567, "doubts": ["Some of these results are doubtful; see the notes after them."], "series": ["Si–H, with H or CH₃ on the centre, in which what changes is the number of CH₃ groups on the centre", "Si(CH₃)₃–H with each etchant"], "structures_ang": {"the separate cluster": ["C -0.802 -1.274 -0.955", "Si 0.123 0.254 -0.388", "C -0.971 1.323 0.696", "C 1.690 -0.223 0.523", "H -1.103 -1.887 -0.088", "H -1.715 -1.003 -1.512", "H -0.175 -1.900 -1.612", "H 0.505 1.048 -1.597", "H -1.276 0.770 1.601", "H -1.886 1.628 0.161", "H -0.444 2.236 1.018", "H 2.350 -0.835 -0.114", "H 2.254 0.670 0.840", "H 1.449 -0.810 1.425"], "the reactants' complex": ["C -2.223 0.807 1.847", "Si -2.028 -0.690 0.735", "C -1.428 -0.170 -0.961", "C -0.849 -1.924 1.511", "H -3.364 -1.347 0.584", "O 2.661 0.659 -2.999", "O 1.701 -0.420 -3.033", "O 1.376 2.418 -1.405", "O 1.745 0.954 0.929", "O 2.095 -1.387 -0.547", "H -1.250 1.309 1.986", "H -2.923 1.541 1.412", "H -2.602 0.520 2.842", "H -2.145 0.512 -1.445", "H -0.462 0.353 -0.881", "H -1.285 -1.042 -1.621", "H -0.682 -2.789 0.848", "H 0.127 -1.449 1.705", "H -1.239 -2.299 2.472", "H 2.185 1.354 -2.464", "H 1.824 -0.844 -2.138", "H 1.454 1.955 -0.538", "H 0.427 2.415 -1.601", "H 2.516 1.225 1.453", "H 1.002 0.958 1.554", "H 1.409 -2.017 -0.278", "H 1.958 -0.603 0.033"], "saddle 1": ["C -2.207 -1.780 0.716", "Si -1.186 -1.128 -0.698", "C -2.042 -1.240 -2.349", "C 0.556 -1.787 -0.718", "H -1.043 0.456 -0.442", "O 0.093 3.248 0.507", "O -0.548 1.646 -0.028", "O 0.402 0.625 2.252", "O 2.956 0.384 1.335", "O 2.618 2.638 -0.154", "H -1.700 -1.623 1.681", "H -2.362 -2.866 0.583", "H -3.195 -1.295 0.753", "H -1.446 -0.759 -3.141", "H -2.176 -2.303 -2.616", "H -3.036 -0.765 -2.316", "H 1.160 -1.291 -1.494", "H 0.537 -2.869 -0.936", "H 1.045 -1.641 0.257", "H -0.349 3.756 -0.194", "H -0.233 1.251 0.843", "H 0.031 -0.233 2.505", "H 1.341 0.441 1.989", "H 3.005 -0.360 0.716", "H 2.900 1.192 0.761", "H 3.191 3.373 0.112", "H 1.690 2.929 0.077"], "the products' complex": ["C -1.230 0.671 -0.978", "Si 0.100 -0.574 -1.390", "C -0.642 -2.165 -2.013", "C 1.308 0.153 -2.613", "H -0.037 -1.566 1.328", "O -0.661 -1.806 2.061", "O 0.926 -0.989 0.015", "O 0.223 2.455 2.226", "O -1.746 0.623 2.691", "O 2.288 1.042 1.162", "H -1.777 0.971 -1.888", "H -0.795 1.579 -0.529", "H -1.959 0.253 -0.265", "H 0.141 -2.906 -2.245", "H -1.225 -1.986 -2.932", "H -1.320 -2.606 -1.263", "H 0.793 0.432 -3.548", "H 2.105 -0.566 -2.864", "H 1.783 1.061 -2.205", "H -0.101 -2.164 2.766", "H 1.458 -0.258 0.431", "H 0.426 2.862 3.082", "H -0.502 1.803 2.413", "H -1.372 -0.272 2.480", "H -2.451 0.754 2.038", "H 2.699 1.599 0.484", "H 1.568 1.600 1.556"]}, "notes_on_the_results": {"doubts": ["The structures' own method gives a barrier 43 kJ/mol lower, so ωB97M-V's own saddle may lie elsewhere."]}, "run_times": ["search by a learned potential (OrbMol-v2) plus a model of solvation (27 atoms): 1,070 s on 32 vCPUs (AMD EPYC).", "convergence of saddles, with the descents to their ends, by B3LYP-D4 in C-PCM water, in PySCF (27 atoms): 743 s on 8 vCPUs (AMD EPYC).", "relaxation of the lowest candidates by B3LYP-D4 in C-PCM water, in PySCF, 2 runs (27 atoms): 358 to 384 s each on 8 vCPUs (AMD EPYC).", "vibrations by B3LYP-D4 in C-PCM water, in PySCF, 3 runs (27 atoms): 502 to 685 s each on 16 vCPUs (AMD EPYC).", "search by a learned potential (OrbMol-v2) plus a model of solvation, 3 runs (13 to 15 atoms): 20 to 121 s each on 16 vCPUs (AMD EPYC, Intel Xeon).", "relaxation of the lowest candidates by B3LYP-D4 in C-PCM water, in PySCF, 5 runs (3 to 15 atoms): 17 to 130 s each on 4 vCPUs (AMD EPYC).", "vibrations by B3LYP-D4 in C-PCM water, in PySCF, 5 runs (3 to 15 atoms): 7 to 264 s each on 4 vCPUs (AMD EPYC, Intel Xeon).", "search by a learned potential (OrbMol-v2) plus a model of solvation, 2 runs (3 to 4 atoms): 10 to 60 s each on 4 vCPUs (AMD EPYC).", "def2-TZVPD single points in PySCF, in four functionals in SMD water, and in ωB97M-V also in C-PCM and a vacuum, 8 runs (3 to 27 atoms): 18 to 774 s each on 4 vCPUs (AMD EPYC, Intel Xeon)."]}